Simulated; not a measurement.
{"formula": "Ca2MnH6", "space_group": "Fm-3m", "property": "band gap and magnetic moments under pressure", "method": {"name": "r²SCAN, from cells of slightly less and more volume with the shape and atoms relaxed, at 0 K", "program": "dft", "known_error": "In our tests of r²SCAN on nine mostly stiff crystals without moments, the gap's dE/d ln V was on average 1.0 eV from the measured one and its dE/dP 7 meV per GPa, though a soft crystal's error per GPa can be many times that, and those tests say nothing of a magnet's slopes."}, "notes": ["The remaining notes are on the crystal's structure and ground state.", "r²SCAN can choose the wrong magnetic order, or give one to a crystal that really has none."], "caution": "Some of these results are doubtful; see the notes after them.", "structure": {"cell": {"a": 7.077}, "sites": [["Ca", "8c", 0.25, 0.25, 0.25], ["Mn", "4a", 0, 0, 0], ["H", "24e", 0.2331, 0, 0]], "relaxed_in": "r²SCAN", "starting_structure": "a calculated one, made by putting other elements into a structure from the Materials Project or the Crystallography Open Database and relaxing it with the learned potential PET-OMat"}, "values": {"gap_slope_with_pressure_meV_per_GPa": 2.9, "gap_slope_with_log_volume_eV": -0.17, "least_direct_gap_slope_with_log_volume_eV": -0.17, "log_moment_slope_with_log_volume": 0.24, "hydrostatic_bulk_modulus_GPa": 60.2}, "ground_state": {"method": "r²SCAN", "program": "dft", "energy_above_hull_meV_per_atom": 0, "band_gap_eV": 0.56, "magnetic_order": "antiferromagnetic"}, "notes_on_the_results": {"notes": ["With 2% less and more volume (steps of 0.02 in ln V), and the shape and atoms relaxed, in the same magnetic order, the pressure changes by +1.25 and −1.16 GPa, which is a bulk modulus of 60.2 GPa.", "The r²SCAN gap changes by +3 meV when squeezed and by −4 meV when stretched, so dE/d ln V is −0.17 eV and dE/dP is 2.9 meV per GPa.", "The gap stays direct, so the least direct gap has nearly the same slope.", "The integral of the spin density's size, which is 0.15 μB per atom, changes by −0.48% when squeezed and by +0.50% when stretched, so d ln m/d ln V is 0.24.", "Its elastic constants didn't settle whether the structure is mechanically stable, and these results are for it with its symmetry kept.", "A slope of under 1 eV in the volume is within the method's error, so even its sign is unsure.", "The remaining notes are on the crystal's structure and ground state.", "In its magnetic order, a distortion strains the crystal by up to 2.1% and shifts atoms by up to 0.04 Å, which is averaged out in the structure that is given.", "Without a U, the gap in r²SCAN of a compound with moments on an open d shell can be several times too narrow."]}, "run_times": {"this_property": ["r²SCAN relaxation in a fixed cell, 5 runs (18 atoms, 216 k-points, spin-polarised): from 6 s (3 steps) to 12 s (1 step) on 16 vCPUs, summing to 49 s.", "r²SCAN single point with band energies, 3 runs (18 atoms, 216 k-points, spin-polarised): from 9 s (bands at 29 k-points) to 14 s (bands at 34 k-points) on 16 vCPUs (Intel Xeon), summing to 34 s.", "Together these used 22 vCPU-minutes."]}}